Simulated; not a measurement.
{"formula": "SrCaAg3", "space_group": "Cmcm", "property": "optical response and colour of a metal", "method": {"name": "r²SCAN", "program": "dft", "known_error": "In our tests on 21 metals, its reflectance near 633 nm missed the measured one by 4 percentage points in the median, but by 19 to 28 in copper, TiN and AuAl₂, and in an earlier test by 38 in VN."}, "notes": ["The spectrum is that of independent particles, without local fields or spin–orbit coupling. The free electrons' damping isn't calculated, but taken as 0.1 eV. The transitions between bands are smeared by 0.1 eV, and their lifetimes, which would smooth peaks and dips, are left out.", "A reflectance is a flat surface's at normal incidence, and the colour is that of its mirror reflection in daylight. They and ε are means over polarisations. The film is free-standing and has that mean ε, and the sunlight is AM1.5G. The sphere is far smaller than the wavelength, and a value for a range is a mean over photon energy.", "r²SCAN puts the filled d bands of Ag too high, so any transitions from them begin too low, in a true metal by some tenths of an eV.", "The lowest plasmon is taken as the first energy at which ε₁ rises through zero with an ε₂ under 2, or under 5 if that zero is sharp. The strongest peak of energy loss can lie far higher."], "structure": {"cell": {"a": 4.083, "b": 28.073, "c": 4.672}, "sites": [["Sr", "4c", 0, 0.0743, 0.25], ["Ca", "4c", 0, 0.7933, 0.25], ["Ag", "4c", 0, 0.3769, 0.25], ["Ag", "4c", 0, 0.4747, 0.25], ["Ag", "4c", 0, 0.6781, 0.25]], "relaxed_in": "r²SCAN", "starting_structure": "a calculated one from the Alexandria database"}, "values": {"unscreened_plasma_energy_of_free_electrons_eV": 4.51, "least_unscreened_plasma_energy_over_polarisations_eV": 3.9, "polarisation_of_plasmon_and_onset": "along c", "lowest_plasmon_eV": 4.23, "interband_onset_eV": null, "width_of_clear_window_above_plasmon_eV": 0.0, "reflectance_percent": {"450 nm": 65, "550 nm": 66, "633 nm": 68, "650 nm": 67}, "permittivity_at_633_nm": {"ε1": -10, "ε2": 10}, "interband_ε2": {"0.5 eV": 49, "0.75 eV": 24, "1 eV": 22, "1.25 eV": 23, "1.5 eV": 17, "2 eV": 9.6, "3 eV": 3.4, "5 eV": 3.5}, "plasmonic_quality_−ε1/ε2_at_633_nm": 0.97, "colour_CIELAB": {"L*": 85, "a*": 1, "b*": 1, "C*": 2}, "sunlight_absorbed_by_an_opaque_piece_percent": 31, "daylight_through_a_10_nm_film_percent": 42, "width_of_hyperbolic_range_eV": 0.0, "absorption_of_a_small_sphere_in_water_um2_per_um3": {"400 to 700 nm": 37, "700 to 1350 nm": 6.6}, "mean_interband_ε2_from_800_to_2500_nm": 25}, "ground_state": {"method": "r²SCAN", "program": "dft", "energy_above_hull_meV_per_atom": 13, "magnetic_order": "none"}, "notes_on_the_results": {"notes": ["The free electrons' plasma energy is 4.51 eV (3.9 along a, 4.4 along b and 5.2 along c). The plasmon is given for light polarised along c, where the crystal conducts best. With the transitions between bands, the lowest plasmon lies at 4.23 eV, where that polarisation's ε₁ rises through zero and ε₂, with the free electrons' part, is 2.0. By axis, the lowest plasmons are: none under 8 eV (a zero at 4.19 eV is too damped) along a, 4.16 eV along b and 4.23 eV along c.", "Up to 8 eV, the mean ε₂ of the transitions between bands has a local peak of 3.5 at 5.1 eV. For light polarised along c, the ε₂ of the transitions between bands is already over 1 at 0.3 eV, the lowest energy that is looked at, so no onset is given. It is over 1 at the plasmon, so no clear window, in which it would stay under 1, opens there.", "At 633 nm, by axis, ε is −2.6 + 13i along a, −15 + 7.7i along b and −12 + 11i along c. Depending on the polarisation, it reflects 51% along a, 81% along b and 72% along c, a contrast of 30 points.", "Between 0.5 and 5 eV, a small sphere of it in water absorbs with its most prominent peak at 3.41 eV, where its cross-section for each volume is 139 μm² per μm³ and ε is −3.0 + 2.1i for the polarisation that absorbs most. The sphere's plasmon needs ε₁ near −3.5 and a small ε₂.", "From 5.13 eV to 6.43 eV, ε₁ is negative for one polarisation and positive for another, and that is the widest of several such stretches. But to count as hyperbolic it has to be larger in size than ε₂ in both, and no such range is 0.05 eV wide. Within that stretch it comes nearest at 5.83 eV, where ε is 0.59 + 3.3i along a, −0.59 + 3.3i along b and −0.11 + 2.8i along c."]}, "run_times": {"this_property": ["r²SCAN single point with independent-particle optics (10 atoms, 405 k-points, 173 bands, k·p interpolation between the k-points): 64 s on 16 vCPUs (AMD EPYC)."]}}